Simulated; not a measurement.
{"subject": "Segregation of Ti in place of Cu to the (112)[1-10] symmetric tilt boundary of CuAl2 (θ phase)", "series": ["Guests in place of Cu at the (112)[1-10] symmetric tilt boundary of CuAl2 (θ phase), in which the guest changes", "Ti in place of Cu at the grain boundaries of CuAl2 (θ phase), in which the boundary changes"], "method": "Plane-wave PAW r²SCAN, at a cutoff of 450 eV, with no spin–orbit coupling, zero-point energy or entropy. The periodic cell has 138 sites and one guest for every 0.83 nm² of the boundary, 9.8 Å from its images. Its size is fixed, and its second boundary, whose atoms are held, is 12.1 Å away. The learned potential PET-MAD proposed forms at the boundary from 61 starts. r²SCAN relaxed 7 of those forms, mostly the likeliest to be lowest. The perfect crystal, in a cell of 96 sites, was searched likewise. Throughout, the perfect crystal included, the guest replaces one Cu atom. It may prefer another sort of site, which isn't compared here. A guest beside a vacancy wasn't tried, and a large one may lie lower there. Relaxations ran to 0.015 eV/Å, looser than the program's default, on 6 k-points with a Gaussian smearing of 0.25 eV. Each energy is a single point on 31 k-points, at a smearing of 0.15 eV, with a search for lower electronic states, extrapolated to no smearing. In those the program solves a few k-points and interpolates to the rest, which isn't its default, and the search's trials take a coarser mesh. The other cells' meshes are about as dense. The other methods are such single points on r²SCAN's lowest structures, scaled to their own volume of CuAl2: PBEsol (360 eV, lengths × 1.0011) and RPBE (360 eV, lengths × 1.0199). Neighbours are an element's atoms up to 1.25 times as far as its nearest. A Bader charge is left out where the program warned that the basins are ill-defined. A segregation energy is a form's energy less that of the guest's lowest form in the perfect crystal, so a negative one means that the boundary binds it. Whether the guest would dissolve or precipitate isn't tested.", "known_errors": "In our tests on 6 cases in conducting compounds, twice the area moved the lowest segregation energy by 0.03 eV on average (3% of the mean size, and at most 0.05 eV), and the change in the work of separation by 0.02 eV on average (2% of the mean size, and at most 0.03 eV). Harder searches on other potentials found a form over 0.05 eV lower, in the bulk or at the boundary, in 1 of 20 random cases, and on the faces in 1 of 20. The wider cells were of NiAl, RuAl and TiN, the searches were in those, ZrN and TaN, and neither had a silicide or an antisite.", "lab_check": "Too few measurements could be compared to pass or fail our segregation energies in conducting compounds. Against the only one, a loosely measured free energy in NiAl, r²SCAN bound the guest too strongly, by 438% of the measured size.", "clean_boundary": {"method": "r²SCAN", "crystal": "θ phase", "disorientation_deg": 59.03, "energy_J_m2": 0.232, "excess_volume_A": 0.06, "work_of_separation_J_m2": 2.27, "roomiest_hole_radius_A": 2.33, "roomiest_hole_radius_in_the_bulk_A": 1.85, "repeat_in_coincidence_cells": 2, "found_by": "A search of 14,672 trials on interatomic potentials, ranked by the learned PET-MAD, varied the grains' slide, the boundary's number of atoms and its repeat, at the crystal's composition. r²SCAN relaxed the lowest candidates, and this is the lowest of those that ended soundly, or the simplest that ties with it."}, "in_the_perfect_crystal": [{"form": "in place of Cu", "r²SCAN": {"site_without_the_guest": {"neighbours": "2 Cu at a mean 2.40 Å and 8 Al at a mean 2.56 Å", "Voronoi_volume_A3": 12.1}, "guest_to_neighbours_A": {"Cu": [2.42, 2.42], "Al": [2.65, 2.65, 2.65, 2.65, 2.66, 2.66, 2.66, 2.66]}, "guest_Voronoi_volume_A3": 13.3, "largest_move_of_the_host_A": 0.1, "guest_Bader_charge_e": 0.63, "guest_Hirshfeld_moment_muB": 0.0}, "PBEsol": {"guest_Hirshfeld_moment_muB": 0.0}, "RPBE": {"guest_Hirshfeld_moment_muB": 0.0}}], "at_the_boundary": [{"form": "in place of Cu, on the plane", "such_places_per_nm2": 1.21, "r²SCAN": {"site_without_the_guest": {"neighbours": "7 Al at a mean 2.59 Å and 2 Cu at a mean 2.60 Å", "Voronoi_volume_A3": 13.8}, "guest_off_that_site_A": 0.47, "guest_to_neighbours_A": {"Cu": [2.54, 2.95, 3.01], "Al": [2.6, 2.71, 2.73, 2.77, 2.77, 2.81, 2.81, 2.86, 2.87]}, "guest_Voronoi_volume_A3": 15.2, "largest_move_of_the_host_A": 0.46, "guest_Hirshfeld_moment_muB": 0.0, "segregation_energy_eV": -1.45}, "PBEsol": {"guest_Hirshfeld_moment_muB": 0.0}, "RPBE": {"guest_Hirshfeld_moment_muB": 0.0}}, {"form": "in place of Cu, on the plane (the roomiest site)", "such_places_per_nm2": 1.21, "r²SCAN": {"site_without_the_guest": {"neighbours": "9 Al at a mean 2.68 Å and 2 Cu at a mean 2.70 Å", "Voronoi_volume_A3": 13.9}, "guest_to_neighbours_A": {"Cu": [2.53, 2.86], "Al": [2.58, 2.68, 2.73, 2.73, 2.81, 2.82, 2.82, 2.83, 2.85, 3.22]}, "guest_Voronoi_volume_A3": 15.2, "largest_move_of_the_host_A": 0.24, "guest_Hirshfeld_moment_muB": 0.0, "segregation_energy_eV": -1.16}}, {"form": "in place of Cu, 0.2 Å from the plane", "such_places_per_nm2": 1.21, "r²SCAN": {"site_without_the_guest": {"neighbours": "7 Al at a mean 2.52 Å and 3 Cu at a mean 2.75 Å", "Voronoi_volume_A3": 13.1}, "guest_off_that_site_A": 0.39, "guest_to_neighbours_A": {"Al": [2.5, 2.68, 2.68, 2.74, 2.76, 2.76, 2.87, 3.05, 3.1, 3.11], "Cu": [2.6, 2.64, 3.15]}, "guest_Voronoi_volume_A3": 15.0, "largest_move_of_the_host_A": 0.68, "guest_Hirshfeld_moment_muB": 0.0, "segregation_energy_eV": -0.76}}, {"form": "in place of Cu, 1.9 Å from the plane", "such_places_per_nm2": 1.21, "r²SCAN": {"site_without_the_guest": {"neighbours": "8 Al at a mean 2.58 Å and 2 Cu at a mean 2.70 Å", "Voronoi_volume_A3": 13.3}, "guest_off_that_site_A": 0.46, "guest_to_neighbours_A": {"Al": [2.63, 2.63, 2.63, 2.72, 2.72, 2.72, 2.84, 2.86, 2.92], "Cu": [2.68, 3.19]}, "guest_Voronoi_volume_A3": 15.7, "largest_move_of_the_host_A": 0.58, "guest_Bader_charge_e": 0.74, "guest_Hirshfeld_moment_muB": 0.0, "segregation_energy_eV": -0.56}}, {"form": "in place of Cu, 1.9 Å from the plane", "such_places_per_nm2": 1.21, "r²SCAN": {"site_without_the_guest": {"neighbours": "9 Al at a mean 2.63 Å and 2 Cu at a mean 2.62 Å", "Voronoi_volume_A3": 13.0}, "guest_to_neighbours_A": {"Cu": [2.48, 2.71], "Al": [2.59, 2.62, 2.64, 2.65, 2.65, 2.67, 2.72, 2.8, 2.83]}, "guest_Voronoi_volume_A3": 13.8, "largest_move_of_the_host_A": 0.61, "guest_Bader_charge_e": 0.76, "guest_Hirshfeld_moment_muB": 0.0, "segregation_energy_eV": -0.5}}, {"form": "in place of Cu, 1.5 Å from the plane", "such_places_per_nm2": 1.21, "r²SCAN": {"site_without_the_guest": {"neighbours": "8 Al at a mean 2.59 Å and 2 Cu at a mean 2.62 Å", "Voronoi_volume_A3": 13.1}, "guest_to_neighbours_A": {"Al": [2.57, 2.58, 2.67, 2.69, 2.69, 2.71, 2.75, 2.8, 2.92], "Cu": [2.58, 2.67]}, "guest_Voronoi_volume_A3": 14.2, "largest_move_of_the_host_A": 0.27, "guest_Bader_charge_e": 0.74, "guest_Hirshfeld_moment_muB": 0.0, "segregation_energy_eV": -0.44}}, {"form": "off its site, 0.1 Å from the plane, with one Cu site (the tightest) left empty 3.0 Å away", "such_places_per_nm2": 1.21, "r²SCAN": {"site_without_the_guest": {"neighbours": "8 Al at a mean 2.55 Å and 2 Cu at a mean 2.48 Å", "Voronoi_volume_A3": 12.3}, "guest_off_that_site_A": 3.05, "guest_to_neighbours_A": {"Al": [2.53, 2.56, 2.58, 2.64, 2.71, 2.72, 2.74, 2.88, 2.95], "Cu": [2.6, 2.79, 3.07]}, "guest_Voronoi_volume_A3": 14.3, "largest_move_of_the_host_A": 0.99, "guest_Hirshfeld_moment_muB": 0.0, "segregation_energy_eV": -0.06}}], "lowest_form": {"segregation_energy_eV": {"r²SCAN": -1.45, "PBEsol": -1.25, "RPBE": -1.15}, "agreement": "The methods agree on the sign. In r²SCAN, PBEsol and RPBE the boundary binds the guest. They span 0.30 eV, or 21% of the largest."}, "cohesion": {"method": "The cell is parted at the weakest cut that was found for the clean boundary (others may be as weak) by 13 Å of vacuum, with a dipole correction, and relaxed. The change in the work of separation is the guest's energy on the faces less that in its lowest form at the boundary (Rice and Wang's measure), so a positive one strengthens it and a negative one embrittles it. This is ideal brittle parting, with no plasticity, and it matters only as far as the guest gathers there. r²SCAN relaxed 3 of the potential's forms on the faces.", "lab_check": "Too few measurements could be compared to pass or fail our changes to cohesion in conducting compounds. r²SCAN had the right sign for 0 of 2 guests that mechanical tests find to strengthen NiAl's boundaries, or for 2 of 2 with the guest left where the cut finds it. No other compound was checked.", "doubts": ["Some of these results are doubtful; see the notes after them."], "with_the_guest_in_its_lowest_form_on_or_just_under_either_face": {"form": "in place of Cu, 1.4 Å beneath the outermost plane of a face that ends in Al", "r²SCAN": {"site_without_the_guest": {"neighbours": "8 Al at a mean 2.65 Å and 2 Cu at a mean 2.58 Å", "Voronoi_volume_A3": 14.9}, "guest_off_that_site_A": 0.34, "guest_to_neighbours_A": {"Al": [2.6, 2.72, 2.72, 2.8, 2.81, 2.81, 2.88, 2.88, 3.04], "Cu": [2.62, 2.79]}, "guest_Voronoi_volume_A3": 18.7, "largest_move_of_the_host_A": 0.59, "guest_Hirshfeld_moment_muB": 0.0, "change_in_work_function_eV": -0.08, "segregation_energy_eV": -1.2}, "PBEsol": {"guest_Hirshfeld_moment_muB": 0.0}, "RPBE": {"guest_Hirshfeld_moment_muB": 0.0}, "change_in_work_of_separation_eV_per_guest": {"RPBE": 0.19}, "at_this_coverage": {"r²SCAN": {"J_m2": 0.05, "percent_of_the_clean_work": 2.0}}}, "with_the_guest_left_where_that_cut_finds_it": {"form": "in place of Cu, 0.4 Å beneath the outermost plane of a face that ends in Al, though open to the vacuum", "r²SCAN": {"site_without_the_guest": {"neighbours": "6 Al at a mean 2.53 Å and 2 Cu at a mean 2.64 Å"}, "guest_off_that_site_A": 0.52, "guest_to_neighbours_A": {"Cu": [2.68, 2.7], "Al": [2.71, 2.73, 2.74, 2.75, 2.8, 2.93]}, "largest_move_of_the_host_A": 2.25, "guest_Bader_charge_e": 1.04, "guest_Hirshfeld_moment_muB": 0.8, "change_in_work_function_eV": -0.18, "segregation_energy_eV": -0.83}, "PBEsol": {"guest_Hirshfeld_moment_muB": 0.0}, "RPBE": {"guest_Hirshfeld_moment_muB": 0.0}, "change_in_work_of_separation_eV_per_guest": {"r²SCAN": 0.61, "PBEsol": 0.58, "RPBE": 0.64}, "at_this_coverage": {"r²SCAN": {"J_m2": 0.12, "percent_of_the_clean_work": 5.2}}, "agreement": "The methods agree on the sign. In r²SCAN, PBEsol and RPBE it raises the work of this parting, which isn't the easiest. They span 0.06 eV, or 9% of the largest."}, "notes_on_the_results": {"doubts": ["So its faces are metastable, and the value of a guest that disturbs them is unsure by up to about 0.7 eV."]}}, "structure": {"about": "The lowest form at the boundary, relaxed in r²SCAN, in Å, from the guest outwards. The boundary is normal to z.", "cell": [[8.487, 4.875, 0.0], [0.0, 9.75, 0.0], [0.0, 0.0, 24.134]], "atoms": "Ti 0.00 0.00 0.00; Cu -0.65 -1.71 1.77; Al 1.03 0.83 -2.24; Al -0.62 -2.56 -0.61; Al -1.48 0.77 2.16; Al 1.62 2.01 0.98; Al 2.75 -0.25 -0.21; Al -0.39 2.66 -0.82; Al -1.77 0.67 -2.08; Al 1.49 -0.37 2.42; Al -2.71 -0.92 0.31; Cu 1.58 -1.70 -1.82; Cu -2.49 1.69 0.18; Al 1.61 -2.72 0.85; Cu -0.61 3.11 1.61; Cu -2.55 -1.79 -1.96; Al -0.42 -1.77 -3.41; Cu -0.58 -0.54 3.93; Cu 1.72 3.22 -2.00; Al 0.24 1.99 3.89; Cu 3.79 -1.66 1.52; Cu -2.58 3.09 -2.00; Al 3.86 2.07 -1.08; Cu 1.71 -0.54 -4.14; Al -2.75 -1.76 3.15; Al -4.24 0.81 1.75; Al -1.33 -4.06 1.90; Al 3.80 -0.40 -2.74; Al -0.43 3.09 -3.52; Al 0.91 -4.11 -2.23; Al 0.21 -2.92 3.86; Cu -2.55 -0.56 -4.08; Al -0.42 0.71 -4.80; Cu 0.28 4.93 0.07; Al -1.93 -4.25 -2.09; Al 2.89 1.97 3.75; Cu 3.72 3.20 1.54; Al -2.70 3.12 3.10; Cu 3.64 -0.50 3.72; Al 2.50 1.95 -4.19; Al 1.49 4.50 2.38; Al 2.72 4.57 -0.24; Al -2.73 0.79 4.53; Al 1.56 -0.56 5.23; Al 2.87 -2.88 3.75; Al 2.47 -2.91 -4.10; Al -3.35 1.89 -4.10; Cu -0.60 4.35 3.83; Al -4.05 -4.03 1.77; Cu -0.59 0.72 5.95; Al -3.34 -2.96 -4.13; Al -2.63 -5.58 0.21; Cu 1.70 4.36 -4.16; Al -0.45 -4.12 -4.79; Al -1.38 -1.73 5.96; Cu 1.68 0.66 -6.24; Al 3.82 4.50 -2.74; Al 0.91 -1.77 -6.20; Al -2.71 -4.12 4.48; Al -1.79 -1.80 -6.19; Cu -2.56 0.64 -6.18; Al 3.79 -0.61 -5.56; Cu 3.61 4.39 3.76; Al -1.36 3.16 5.92; Cu 3.66 0.70 5.84; Al 1.52 4.32 5.22; Al 1.55 1.97 6.53; Al 0.92 3.10 -6.23; Al -1.80 3.07 -6.20; Cu -0.58 -4.16 5.92; Cu -2.58 -5.44 -4.13; Al 1.54 -2.91 6.52; Al -4.07 -1.74 5.85; Al -0.45 0.55 -7.62; Al -2.70 0.64 7.33; Cu -2.57 -4.24 -6.19; Al 3.79 6.90 -1.14; Al 3.81 4.27 -5.55; Al 0.22 -0.53 8.00; Al 3.78 1.92 -6.86; Cu -0.57 1.95 8.00; Al 2.88 -0.58 7.93; Cu 1.68 5.55 -6.22; Cu -0.56 -2.95 8.01; Al 2.45 -0.61 -8.31; Cu 1.65 1.86 -8.34; Al -0.45 -4.33 -7.61; Cu -2.57 1.82 -8.27; Al -2.71 -4.23 7.29; Cu 3.65 5.57 5.85; Al -3.38 -0.65 -8.25; Cu 3.66 1.90 7.94; Cu 1.68 -3.01 -8.28; Al 0.20 4.35 7.99; Cu -2.58 -3.04 -8.25; Al -2.70 -1.71 8.62; Al -0.46 -1.81 -9.01; Al 2.87 4.28 7.92; Al -0.49 3.10 -8.99; Al -2.70 3.18 8.61; Al 1.56 1.74 9.31; Al 2.45 4.24 -8.31; Al -4.08 -6.61 5.84; Al 1.58 -3.02 9.33; Al -1.28 0.73 10.02; Cu -0.54 -1.68 10.11; Al 0.87 0.48 -10.28; Al 3.81 6.79 -6.86; Al -1.88 0.45 -10.22; Al -3.37 -5.53 -8.25; Al 3.76 1.79 -9.67; Cu -0.54 3.16 10.11; Al -4.10 0.55 9.84; Cu 1.62 -1.85 -10.51; Cu -2.58 -1.88 -10.42; Al -1.21 -4.10 10.10; Cu 3.75 -1.82 10.17; Cu 3.66 6.78 7.93; Cu 1.51 3.05 -10.53; Al 1.01 -4.29 -10.23; Al 1.54 -0.70 11.02; Cu -2.57 2.99 -10.43; Cu 3.74 3.03 10.21; Al -1.98 -4.33 -10.24; Al -4.07 -4.29 9.85; Al 3.71 -0.64 -11.02; Al 1.62 4.28 10.74; Al -2.58 -1.15 11.38; Al -0.56 2.02 -11.84; Al -0.44 -2.60 -11.77; Al 2.45 1.66 11.84; Al 3.81 6.56 -9.68; Al 3.69 4.15 -11.21; Cu -3.33 1.33 11.99; Al 2.64 -3.21 11.86; Cu -0.42 4.46 -11.86; Cu -3.61 -3.45 -12.05; Al -2.67 -5.97 11.38"}, "run_times": ["relaxations with the learned potential PET-MAD, which propose the guest's sites, 3 runs (96 to 138 atoms): 58 to 236 s each on 16 vCPUs (AMD EPYC, Intel Xeon).", "r²SCAN relaxation, 19 runs (96 to 138 atoms): 84 to 893 s each on 8 vCPUs (AMD EPYC, Intel Xeon).", "r²SCAN single point, with a search for lower electronic states, in the DFT code (96 atoms): 375 s on 8 vCPUs (AMD EPYC).", "r²SCAN single point, with a search for lower electronic states, in the DFT code, 4 runs (96 to 138 atoms): 24 to 47 s each on one H100.", "PBEsol stresses of the perfect crystal, for its lattice, in the DFT code (6 atoms): 51 s on 16 vCPUs (AMD EPYC).", "PBEsol single point, with a search for lower electronic states, in the DFT code, 2 runs (96 atoms): 158 to 236 s each on 8 vCPUs (AMD EPYC).", "RPBE stresses of the perfect crystal, for its lattice, in the DFT code (6 atoms): 49 s on 16 vCPUs (AMD EPYC).", "RPBE single point, with a search for lower electronic states, in the DFT code, 2 runs (96 atoms): 138 to 262 s each on 8 vCPUs (AMD EPYC).", "r²SCAN single point, with a search for lower electronic states, in the DFT code, 8 runs (138 atoms): 25 to 51 s each on one H200.", "PBEsol single point, with a search for lower electronic states, in the DFT code (138 atoms): 322 s on 16 vCPUs (Intel Xeon).", "PBEsol single point, with a search for lower electronic states, in the DFT code, 3 runs (138 atoms): 16 to 26 s each on one H100.", "RPBE single point, with a search for lower electronic states, in the DFT code (138 atoms): 286 s on 16 vCPUs (AMD EPYC).", "RPBE single point, with a search for lower electronic states, in the DFT code (138 atoms): 16 s on one H200.", "r²SCAN relaxation, 3 runs (138 atoms): 318 to 650 s each on 16 vCPUs (AMD EPYC, Intel Xeon).", "PBEsol single point, with a search for lower electronic states, in the DFT code (138 atoms): 28 s on one H200.", "RPBE single point, with a search for lower electronic states, in the DFT code, 3 runs (138 atoms): 23 to 32 s each on one H100."]}